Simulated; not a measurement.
{"formula": "Ni4Pt", "space_group": "I4/m", "property": "Bader charges", "method": {"name": "r²SCAN, with Bader's analysis of the density", "program": "our DFT code", "known_error": "In our tests on over 100 crystals, our DFT code's and VASP's mean charges of an element differed by 0.01 e in the median, and by about 0.3 e at most, in perchlorates, where our DFT code's match a calculation with all the electrons."}, "notes": ["A Bader charge is not an oxidation state: in a salt it's usually smaller, and in an alloy it also counts how the atoms share the space.", "Our own script averages the atoms' charges, and gives any maximum of the density on a bond between two like atoms of a non-metal or metalloid to those atoms.", "Electrons between the atoms, as in an electride, count as an atom's unless the density has a maximum there.", "The values leave out spin–orbit coupling.", "The remaining notes are on the crystal's structure and ground state.", "r²SCAN can give a metal moments that are too large, or that the real one lacks, and can choose the wrong order."], "values": {"mean_charges_e": {"Ni": 0.17, "Pt": -0.68}, "mean_basin_volumes_Å3": {"Ni": 10.4, "Pt": 16.6}}, "structure": {"cell": {"a": 5.677, "c": 3.602}, "sites": [["Ni", "8h", 0.1949, 0.404, 0], ["Pt", "2a", 0, 0, 0]], "relaxed_in": "r²SCAN", "starting_structure": "a calculated one from the Alexandria database"}, "ground_state": {"method": "r²SCAN", "program": "our DFT code", "energy_above_hull_meV_per_atom": 5, "magnetic_order": "ferromagnetic"}, "run_times": {"this_property": ["Our DFT code, r²SCAN single point with Bader charges (5 atoms, 1,440 k-points, spin-polarised): 2.8 min on 4 vCPUs (Intel Xeon)."]}}